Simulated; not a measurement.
{"formula": "HoAgZrS4", "space_group": "Imma", "property": "refractive index and optical absorption", "method": {"name": "r²SCAN by independent particles, moved to HSE06's gap, without excitons, local fields, phonons or spin–orbit coupling", "program": "our DFT code", "known_error": "We have no test with 4f electrons held in the core, and in our tests on 54 other crystals with direct gaps over 1.2 eV, it missed the refractive index measured below the gap by 3% on average."}, "notes": ["The 4f electrons of Ho are held in the core, so every transition from or to them is missing, and the real crystal can absorb light below these onsets.", "The onsets share the error of HSE06's gap. In our tests on nine compounds of Cu with an early transition metal, HSE06 was usually too wide, by 0.3 eV on average, and in two such oxides of Ag it was within 0.25.", "The remaining notes are on the crystal's structure and ground state.", "Ho is calculated as trivalent, with its 4f electrons held in the core, so their moment and levels are left out. Its PAW file is pslibrary's, regenerated with an added f projector that was set by agreement with VASP.", "r²SCAN puts Cu's and Ag's filled d levels too high, so such a compound's gap is typically 0.6 to 1.1 eV too narrow, and can close."], "caution": "Some of these results are doubtful; see the notes after them.", "values": {"refractive_index_at_long_wavelengths": 2.68, "electronic_permittivity": 7.16, "refractive_index_at_589_nm": 2.99, "refractive_index_at_589_nm_by_polarisation": {"along a": 2.99, "along b": 2.97, "along c": 3.02}, "birefringence_at_long_wavelengths": 0.058, "birefringence_at_589_nm": 0.047, "abbe_number": null, "onset_of_direct_absorption_at_1_per_μm_eV": 1.69, "onset_above_band_gap_eV": 0.25, "onset_of_direct_absorption_at_10_per_μm_eV": 2.95, "direct_absorption_at_589_nm_per_μm": 3.4, "efficiency_of_an_ideal_solar_cell_0.5_μm_thick_by_direct_absorption_percent": 24.1}, "structure": {"cell": {"a": 7.616, "b": 7.859, "c": 10.983}, "sites": [["Ag", "4e", 0, 0.25, 0.6276], ["Ho", "4a", 0, 0, 0], ["Zr", "4c", 0.25, 0.25, 0.25], ["S", "8h", 0, 0.0249, 0.2478], ["S", "8i", 0.2414, 0.25, 0.0173]], "relaxed_in": "r²SCAN", "starting_structure": "a calculated one from the Alexandria database"}, "ground_state": {"method": "r²SCAN", "program": "our DFT code", "energy_above_hull_meV_per_atom": 0, "magnetic_order_without_4f_moments": "none"}, "notes_on_the_results": {"notes": ["Every transition is moved up by 0.56 eV, which makes the least direct gap 1.43 eV, as in HSE06. That is also its band gap.", "The transition across r²SCAN's least direct gap, at Γ, is forbidden or nearly so: its Kane energy 2|p|²/m is under 0.01 eV. The first transition at that point whose mean Kane energy is 1 eV or more lies 1.39 eV higher.", "Some polarisation reaches 1 per μm at 1.60 eV, and at 1.74 eV all of them do, a spread of 0.13 eV. By axis, it is first reached at 1.74 eV along a, 1.68 eV along b and 1.60 eV along c.", "Up to 8 eV, the mean ε₂, smoothed by 0.1 eV, has a peak of 12 at 3.4 eV.", "Light of 589 nm lies above the direct gap, so the index there is the real part of a complex one, which we haven't tested and which can change fast with the wavelength. The mean index rises by 0.1957 from 656 to 486 nm, for an Abbe number of 10.2, which doesn't count, since the crystal absorbs at or near those wavelengths.", "Sunlight (AM1.5G) offers 31.5 mA/cm² above the band gap of 1.43 eV, of which a film 500 nm thick on a mirror, with no reflection at its front, absorbs 23.2. With only the radiative loss of a perfect absorber with that gap, a film's efficiency would be 24.1%."]}, "run_times": {"this_property": ["Our DFT code, HSE06 single point with band energies (14 atoms, 48 k-points, bands at 1 k-point): 2.5 min on 16 vCPUs (Intel Xeon).", "Our DFT code, r²SCAN single point with independent-particle optics (14 atoms, 5×5×5 k-mesh, 147 bands, k·p interpolation between the k-points): 2.2 min on 4 vCPUs (Intel Xeon).", "Our DFT code, r²SCAN single point with independent-particle optics (14 atoms, 5×5×5 k-mesh, 1 k-point for the optics, 41 empty bands): 53 s on 4 vCPUs (Intel Xeon).", "Together these used 52 vCPU-minutes."]}}